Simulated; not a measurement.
{"formula": "RbLuMnSe3", "space_group": "Cmcm", "property": "orbital make-up of the electronic states", "method": {"name": "r²SCAN+rVV10, with Löwdin's projections of the states", "program": "our DFT code", "known_error": "In our tests on 61 crystals, our DFT code and VASP agreed within 0.05 eV on a centre and 1 point on a share nine times in ten, but another choice of orbitals often changes a share by 10 to 60% of itself, and typically moves a centre by 0.1 eV, or by 0.3 for an early metal's d and 0.7 for a metal's p."}, "notes": ["Our DFT code projects the states on free atoms' orbitals, made orthogonal by Löwdin's method, and our own script averages over energy, so counts and shares are approximate.", "A shell's centre is the mean energy of the middle 80% of its filled states, over all its element's atoms, and its marks are the means around their 10% and 90% points. Its count includes its share of the bonds, so a formally empty shell has one too.", "Energies are from the valence-band top, and states are counted down to −12 eV, or −17 for Rb 4p, Lu 5d and Se 4p. A shell may have gaps between its marks, so its centre is a mean and needn't be a level. Weight in a distant band can pull a mark far out, and the centre too.", "The shares of the highest filled and the lowest empty state are means over any states that are degenerate with them. Those within 0.3 eV can differ, since a flatter band nearby can outweigh that state.", "The rest of the states lies in shells that aren't named, such as most elements' outer s, or in no orbital, as between the atoms. Most metals' empty p shells aren't projected on, so their neighbours' counts and shares take in part of that weight.", "The d shell of Lu is wide enough to take in part of the neighbours' states, so its weight in the filled states can be too high.", "r²SCAN puts Lu's filled 4f levels too high, so their centre is too shallow.", "These states are calculated without spin–orbit coupling, which would split Lu 4f, Rb 4p and Se 4p.", "The remaining notes are on the crystal's structure and ground state.", "Without a U, the gap in r²SCAN+rVV10 of a compound with moments on an open d shell can be several times too narrow.", "r²SCAN+rVV10 can choose the wrong magnetic order, or give one to a crystal that really has none."], "structure": {"cell": {"a": 4.088, "b": 15.054, "c": 10.779}, "sites": [["Rb", "4c", 0, 0.2576, 0.25], ["Lu", "4a", 0, 0, 0], ["Mn", "4c", 0, 0.5396, 0.25], ["Se", "4c", 0, 0.9407, 0.25], ["Se", "8f", 0, 0.3765, 0.553]], "relaxed_in": "r²SCAN+rVV10", "starting_structure": "a calculated one, made by putting other elements into a structure from the Materials Project or the Crystallography Open Database and relaxing it with the learned potential PET-OMat"}, "values": {"filled_shells": {"Rb 4p": {"electrons_per_atom": 6.0, "centre_eV": -10.6, "lower_mark_eV": -10.8, "upper_mark_eV": -10.5}, "Lu 5d": {"electrons_per_atom": 2.0, "centre_eV": null, "lower_mark_eV": null, "upper_mark_eV": -0.9}, "Lu 4f": {"electrons_per_atom": 14.0, "centre_eV": -4.35, "lower_mark_eV": -4.4, "upper_mark_eV": -4.3}, "Mn 3d": {"electrons_per_atom": 5.4, "centre_eV": -2.47, "lower_mark_eV": -3.7, "upper_mark_eV": -0.6}, "Se 4p": {"electrons_per_atom": 4.9, "centre_eV": -2.1, "lower_mark_eV": -3.8, "upper_mark_eV": -0.5}}, "shares_within_0.3_eV_of_the_valence_band_top_percent": {"Se 4p": 68, "Mn 3d": 25, "Lu 5d": 3, "the rest": 4}, "shares_within_0.3_eV_of_the_conduction_band_bottom_percent": {"Mn 3d": 52, "Lu 5d": 32, "Se 4p": 8, "the rest": 8}, "shares_of_the_highest_filled_state_percent": {"Se 4p": 73, "Mn 3d": 21, "Lu 5d": 2, "the rest": 3}, "shares_of_the_lowest_empty_state_percent": {"Mn 3d": 49, "Lu 5d": 40, "Se 4p": 5, "the rest": 7}}, "ground_state": {"method": "r²SCAN+rVV10", "program": "our DFT code", "energy_above_hull_meV_per_atom": 0, "magnetic_order": "antiferromagnetic"}, "notes_on_the_results": {"notes": ["Part of Lu 5d lies far down, among the s bands, which pull its lower mark down to −12.1 eV, and can pull its centre too, which comes out at −3.47 eV, so neither is given as a value.", "The highest energy at which Rb 4p holds most of the states is −10.45 eV, and the next band begins 5.90 eV above that."]}, "run_times": {"this_property": ["Our DFT code, r²SCAN+rVV10 single point with density of states (24 atoms, 48 k-points, 336-point k-mesh for the density of states, spin-polarised): 11 min on 16 vCPUs (Intel Xeon)."]}}